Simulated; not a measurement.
{"formula": "Nb2AuSn", "space_group": "I4/mmm", "property": "Mössbauer parameters", "of": {"nucleus": "119Sn"}, "method": {"name": "r²SCAN", "program": "dft", "known_error": "In our tests its isomer shifts missed 27 measured ones by 0.12 mm/s on average, and its splittings were typically a quarter off, and too large for tin(II)."}, "notes": ["The parameters are for atoms at rest. Velocities are for the γ ray of 23.87 keV. The splitting has the sign of eQVzz, for the excited level's tabulated quadrupole moment Q of −132 mb (Stone, IAEA, INDC(NDS)-0833, 2021).", "The isomer shift is against CaSnO₃ or SnO₂, from the density at the nucleus by a straight line that is fitted to the measured shifts of 27 sites. How well it ranks similar crystals hasn't been tested.", "Spin–orbit coupling is left out, which can move the gradients at and beside Au and Sn. In our tests it moved some heavy elements' by next to nothing, and Bi's in Bi₂Se₃ by over half."], "values": {"sites": {"Sn": {"isomer_shift_mm_per_s": 1.46, "quadrupole_splitting_mm_per_s": 1.33, "Vzz_1e21_V_per_m2": -16.0, "asymmetry": 0, "Vzz_axis": "along c"}}}, "structure": {"cell": {"a": 4.06, "c": 8.867}, "sites": [["Nb", "4d", 0, 0.5, 0.25], ["Au", "2a", 0, 0, 0], ["Sn", "2b", 0, 0, 0.5]], "relaxed_in": "r²SCAN", "starting_structure": "a calculated one from the Alexandria database"}, "ground_state": {"method": "r²SCAN", "program": "dft", "energy_above_hull_meV_per_atom": 0, "magnetic_order": "none"}, "notes_on_the_results": {"notes": ["By Löwdin's projections, Sn's valence shell holds 1.30 s and 3.03 p electrons, of which the p orbital along the axis of Vzz holds 1.10 electrons, and the two across it 0.97 each on average. These counts move charge from anions to cations, so they compare only between sites with like neighbours, and to about 0.03 electron. In our tests an imbalance of under 0.2 electron followed the gradient poorly. In a few test crystals an s electron was worth about +3.6 mm/s of shift, and a p electron −0.4."]}, "run_times": {"this_property": ["r²SCAN single point with electric field gradients (4 atoms, 16,000 k-points): 15 s on 16 vCPUs (AMD EPYC).", "r²SCAN single point with electric field gradients (4 atoms, 5,488 k-points): 24 s on 4 vCPUs (AMD EPYC).", "r²SCAN single point (4 atoms, 3,200 k-points): 20 s on 4 vCPUs (AMD EPYC).", "Together these used 6.9 vCPU-minutes."]}}